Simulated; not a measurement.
{"formula": "C4H6ClCuN10", "space_group": "P2/c", "property": "effective masses", "method": {"name": "r²SCAN+rVV10 without spin–orbit coupling or phonons, as the bare bands' conductivity masses, averaged over each edge's carriers at 300 K", "program": "The DFT code and BoltzTraP2 26.3.1"}, "notes": ["A carrier's mass is the harmonic mean over directions.", "The distance to the next band is the least at one k-point, among the states within 0.1 eV of the edge.", "A density-of-states mass gives the effective density of states at 300 K, and can lie under the conductivity mass where a band isn't parabolic.", "Values are capped at 50 mₑ. A heavier mass is only rough, and the interpolation's noise can make it far too light.", "Coordinates of k are in the reciprocal axes of the conventional cell.", "The remaining notes are on the crystal's structure and ground state.", "r²SCAN+rVV10 puts Cu's and Ag's filled d levels too high, so such a compound's gap is typically 0.6 to 1.1 eV too narrow, and can close."], "caution": "Some of these results are doubtful; see the notes after them.", "values": {"electron_mass_mₑ": 9.1, "electron_masses_by_direction_mₑ": {"along c": 5.1, "along b": 8.1, "normal to the bc plane": "over 50"}, "electron_density_of_states_mass_mₑ": 7.1, "effective_density_of_conduction_states_at_300_K_per_cm3": 4.7e+20, "conduction_bottom_at": "zone-boundary point k = (0.5, 0, 0)", "distance_to_the_next_conduction_band_eV": 0.0, "hole_mass_mₑ": 5.2, "hole_masses_by_direction_mₑ": {"along c": 1.8, "normal to the bc plane": "over 50", "along b": "over 50"}, "hole_density_of_states_mass_mₑ": 11, "effective_density_of_valence_states_at_300_K_per_cm3": 9.6e+20, "valence_top_at": "zone-boundary point k = (0.5, 0, 0)", "distance_to_the_next_valence_band_eV": 0.09}, "structure": {"cell": {"a": 8.542, "b": 6.125, "c": 9.855, "beta": 107.14}, "sites": [["Cu", "2e", 0, 0.2097, 0.25], ["C", "4g", 0.1748, 0.0786, 0.9652], ["C", "4g", 0.3228, 0.4006, 0.0996], ["N", "4g", 0.0538, 0.0735, 0.0281], ["N", "4g", 0.189, 0.0409, 0.3561], ["N", "4g", 0.2987, 0.2221, 0.9991], ["N", "4g", 0.3225, 0.0341, 0.825], ["N", "4g", 0.3883, 0.1927, 0.9106], ["H", "4g", 0.2132, 0.4974, 0.5712], ["H", "4g", 0.3411, 0.3338, 0.2055], ["H", "4g", 0.4288, 0.494, 0.094], ["Cl", "2e", 0, 0.5667, 0.25]], "relaxed_in": "r²SCAN+rVV10", "starting_structure": "a measured one from the Crystallography Open Database"}, "ground_state": {"method": "r²SCAN+rVV10", "program": "dft", "energy_above_hull_meV_per_atom": 385, "magnetic_order": "none"}, "notes_on_the_results": {"notes": ["Electrons, whose edge lies at the zone-boundary point k = (0.5, 0, 0): 5.11 mₑ along c, 8.05 along b and 91 normal to the bc plane, with a harmonic mean of 9.06. Their density-of-states mass, with all bands and valleys, is 7.05 mₑ. At the edge's own wavevector, the next band lies 0.15 eV higher. Among the states within 0.1 eV of the edge, that vertical distance falls to zero.", "Holes, whose edge lies at the zone-boundary point k = (0.5, 0, 0): 1.76 mₑ along c, 200 normal to the bc plane and 610 along b, with a harmonic mean of 5.22. Their density-of-states mass, with all bands and valleys, is 11.4 mₑ. At the edge's own wavevector, the next band lies 0.17 eV lower. Among the states within 0.1 eV of the edge, that vertical distance falls to about 0.09 eV.", "The gap of these bands, 0.45 eV, is well under HSE06's with spin–orbit coupling, 1.40, so their edges may be other states than the real ones, or have other shapes."], "on_the_method": {"known_error": "We have no test on bands as narrow as its electrons' and holes', whose masses depend strongly on the functional, and whose real carriers often hop as small polarons."}}, "run_times": {"this_property": ["r²SCAN+rVV10 single point with band energies, 5 runs (44 atoms, 48 k-points): from 19 s (bands at 39 k-points) to 44 s (bands at 320 k-points) on 16 vCPUs (AMD EPYC), summing to 3.0 min.", "BoltzTraP2, band interpolation and Boltzmann transport (44 atoms, 7 bands, 536 irreducible k-points): 4 s on 4 vCPUs (AMD EPYC).", "Together these used 48 vCPU-minutes."]}}